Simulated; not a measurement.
{"material": "amorphous B₇₀H₁₈N₁₂ at 1.861 g/cm³", "family": "covalent amorphous films", "design": {"base": "B", "second": "N", "second_percent": 12, "third": "H", "third_percent": 18, "fourth": null, "fourth_percent": 0, "packing": 75}, "nominal_atomic_percent": {"B": 70.0, "H": 18.0, "N": 12.0}, "method": "One cell of this glass, which learned potentials quenched from the melt and DFT then relaxed. One cell's values scatter about the glass's. Springs hindered gas molecules from forming while it was hot, and where there is Si they also hinder any O from bonding to C or H. The density is an input. So fast a quench leaves far more dangling bonds than a real film has, and the composition may really crystallise or unmix. VASP then calculated the cells in r²SCAN+rVV10 at one k-point, without spin. A cell counts as relaxed if no force is over 0.15 eV/Å. A learned potential proposes how the ions follow a strain or a field, and directions in which it slides are pinned. That can leave one cell's modulus a fifth too high. The moduli are Voigt's averages, an upper bound. Neighbours are counted within 0.4 Å of the sum of their covalent radii but not across four-membered rings, and their means are over the atoms other than hydrogen. The mean bond length averages each kind of bond's median, and leaves out bonds to hydrogen. The formation energy is from the elements' crystals and molecules, whose runs had their own cutoff and k-meshes, with no correction. The electrons' responses are plain r²SCAN's. The spectrum is of independent electrons on a finer mesh, with the empty bands raised by HSE06's shift. The index is at 633 nm, from ε∞ in a finite field, with that spectrum's dispersion. A defect's absorption can pull a cell's index below √ε∞.", "check_against_measurements": {"summary": "Against measurements on deposited films, at their measured densities, this method's mean error, and its root-mean-square error in a change, were: Young's modulus 15% high and 31% (9 cases, and 4 with no value); index 31% high and 76% (10 cases, and 7 with no value); dielectric constant κ 4% low and 23% (13 cases, and 1 with no value). Over amorphous materials of all sorts, they were 1% high and 2% for 50 bond lengths, and 1% high and 13% for 53 coordination numbers. The index did no better than predicting no change. No formation energy or thermal conductivity was compared.", "properties": {"Young's modulus": {"bar": "missed, with an error in a change of 31%, against a bar of 22% and 143% for predicting no change", "least_change_taken_as_resolved": "37%"}, "dielectric constant κ": {"bar": "missed, with an error in a change of 23%, against a bar of 15% and 40% for predicting no change", "least_change_taken_as_resolved": "27%"}, "mean bond length": {"bar": "missed, with an error in a change of 2.7% among films, against a bar of 2% and 22% for predicting no change", "least_change_taken_as_resolved": "4%"}, "mean coordination number": {"bar": "missed, with an error in a change of 13% (15% among films), against a bar of 10% and 69% for predicting no change", "least_change_taken_as_resolved": "17%"}}, "failed": {"refractive index": "an error in a change of 76%, against a bar of 3.5% and 18% for predicting no change"}}, "atoms_in_the_cell": {"B": 80, "H": 21, "N": 13}, "density_g_per_cm3": 1.861, "youngs_modulus_gpa": 158.345, "mean_coordination": 5.075, "mean_bond_length_angstrom": 1.724, "formation_energy_ev_per_atom": -0.091, "pressure_gpa": 1.328, "bulk_modulus_gpa": 100.959, "shear_modulus_gpa": 63.921, "hse06_gap_between_levels_at_gamma_ev": 1.349, "failures": ["It gave no response to a field. Its ε∞ was very uneven or far too large, as a level in the gap can make it, and is left out."], "structure_from_the_learned_potential": {"cubic_cell_side_angstrom": 9.841, "positions_angstrom": {"B": [[5.134, 8.856, 6.325], [1.992, 0.654, 2.26], [8.369, 3.688, 2.322], [4.212, 8.349, 8.93], [4.394, 4.548, 7.212], [3.861, 9.101, 5.21], [4.082, 6.236, 6.502], [3.908, 9.754, 0.142], [3.52, 1.32, 9.1], [0.117, 9.15, 9.507], [3.006, 6.509, 5.059], [9.706, 0.502, 1.064], [8.717, 1.867, 0.414], [4.822, 6.336, 4.874], [1.624, 8.988, 3.132], [5.583, 7.195, 6.367], [7.467, 0.063, 8.364], [6.23, 4.872, 7.514], [4.144, 7.87, 7.228], [8.055, 3.803, 7.939], [0.415, 6.908, 0.774], [9.789, 8.753, 2.784], [7.565, 5.684, 0.123], [8.341, 8.54, 9.026], [5.035, 0.499, 5.61], [6.666, 4.648, 3.943], [7.067, 9.348, 0.14], [0.207, 1.165, 9.16], [3.686, 7.738, 2.285], [9.198, 9.83, 8.038], [2.802, 9.129, 1.516], [6.229, 2.594, 2.489], [9.287, 5.755, 9.641], [3.769, 7.621, 3.991], [5.226, 4.295, 8.832], [7.861, 0.63, 1.268], [4.416, 3.998, 3.829], [3.562, 4.23, 8.774], [9.84, 5.961, 8.016], [5.153, 7.068, 9.718], [6.801, 4.344, 9.1], [9.701, 4.289, 8.566], [5.225, 7.575, 1.538], [1.534, 6.596, 7.861], [0.454, 0.485, 2.84], [4.13, 5.592, 9.57], [4.518, 9.189, 1.719], [2.4, 5.495, 3.908], [7.566, 5.106, 6.439], [1.679, 3.469, 0.403], [8.2, 6.891, 8.624], [0.912, 7.256, 2.478], [0.97, 2.94, 8.792], [1.299, 7.811, 9.298], [8.571, 6.444, 6.933], [2.466, 3.243, 2.622], [2.381, 8.514, 4.693], [3.822, 6.608, 0.977], [5.344, 8.004, 4.775], [1.781, 1.623, 8.285], [7.166, 1.2, 9.627], [5.182, 9.631, 4.102], [2.545, 7.157, 6.599], [9.103, 4.55, 4.529], [2.668, 8.635, 9.709], [2.201, 7.473, 1.084], [8.431, 1.483, 8.526], [9.05, 7.538, 2.053], [4.164, 1.541, 2.937], [5.486, 8.771, 0.281], [2.779, 7.555, 8.306], [8.399, 4.191, 9.773], [9.233, 4.747, 6.936], [0.733, 4.766, 2.544], [2.655, 2.799, 9.108], [6.853, 6.489, 7.235], [6.397, 9.35, 5.211], [6.278, 6.04, 8.85], [8.677, 8.87, 0.921], [3.085, 5.681, 8.047]], "H": [[5.718, 2.603, 1.409], [5.38, 2.269, 4.456], [7.836, 6.169, 4.689], [8.056, 1.468, 3.184], [4.132, 3.714, 6.401], [7.233, 5.956, 1.21], [6.799, 0.49, 3.05], [1.473, 8.492, 5.488], [0.932, 3.869, 5.658], [7.573, 9.422, 5.31], [6.637, 9.803, 7.542], [8.244, 6.783, 2.452], [0.081, 1.294, 3.641], [8.106, 2.507, 7.636], [6.083, 7.206, 2.264], [8.914, 7.216, 6.085], [4.372, 1.458, 8.285], [6.21, 1.88, 9.612], [1.986, 0.986, 7.295], [9.664, 9.611, 6.967], [4.92, 1.582, 6.082]], "N": [[5.006, 2.611, 3.561], [3.021, 4.172, 3.598], [7.742, 5.156, 4.859], [7.272, 1.247, 2.567], [1.531, 3.872, 1.681], [9.386, 4.291, 3.131], [1.309, 5.959, 3.116], [7.07, 3.73, 2.933], [8.622, 3.2, 0.985], [2.841, 1.844, 2.521], [4.825, 0.277, 2.808], [5.309, 5.043, 4.214], [0.01, 4.279, 5.662]]}}, "structure_relaxed_by_dft": {"cubic_cell_side_angstrom": 9.841, "positions_angstrom": {"B": [[5.03, 8.858, 6.36], [2.035, 0.629, 2.373], [8.359, 3.75, 2.298], [4.158, 8.419, 8.891], [4.569, 4.369, 7.193], [3.857, 9.122, 5.157], [4.147, 6.191, 6.499], [3.893, 9.77, 0.195], [3.404, 1.256, 9.071], [9.828, 9.084, 9.615], [2.99, 6.486, 5.118], [9.618, 0.465, 1.103], [8.719, 1.87, 0.416], [4.805, 6.308, 4.875], [1.585, 8.963, 3.114], [5.611, 7.215, 6.338], [7.45, 0.078, 8.351], [6.344, 4.822, 7.52], [4.1, 7.878, 7.266], [8.064, 3.853, 7.904], [0.358, 6.964, 0.829], [9.75, 8.784, 2.764], [7.592, 5.703, 0.129], [8.269, 8.534, 9.045], [5.066, 0.482, 5.592], [6.656, 4.662, 3.913], [6.994, 9.354, 0.12], [0.23, 1.063, 9.222], [3.661, 7.67, 2.262], [9.197, 9.776, 8.096], [2.823, 9.081, 1.55], [6.228, 2.6, 2.49], [9.317, 5.809, 9.645], [3.719, 7.592, 4.0], [5.302, 4.097, 8.84], [7.805, 0.649, 1.265], [4.404, 3.959, 3.896], [3.663, 4.091, 8.684], [9.798, 6.071, 8.001], [5.027, 7.015, 9.539], [6.85, 4.38, 9.121], [9.754, 4.38, 8.521], [5.174, 7.489, 1.45], [1.429, 6.822, 7.925], [0.441, 0.509, 2.804], [3.967, 5.543, 9.554], [4.535, 9.128, 1.72], [2.381, 5.467, 3.976], [7.595, 5.151, 6.379], [1.888, 3.35, 0.609], [8.152, 6.908, 8.615], [0.891, 7.276, 2.495], [1.117, 3.197, 8.703], [1.29, 7.873, 9.321], [8.589, 6.501, 6.877], [2.469, 3.153, 2.786], [2.344, 8.594, 4.626], [3.764, 6.5, 0.968], [5.29, 7.987, 4.766], [1.695, 1.654, 8.37], [7.14, 1.221, 9.616], [5.223, 9.578, 4.088], [2.643, 6.809, 6.849], [9.11, 4.643, 4.473], [2.638, 8.716, 9.707], [2.198, 7.425, 1.073], [8.473, 1.468, 8.561], [8.991, 7.541, 2.09], [4.238, 1.479, 2.96], [5.439, 8.74, 0.238], [2.588, 8.026, 8.178], [8.485, 4.229, 9.769], [9.26, 4.825, 6.88], [0.756, 4.77, 2.538], [2.671, 2.826, 9.2], [6.866, 6.506, 7.202], [6.401, 9.275, 5.281], [6.393, 6.114, 8.809], [8.541, 8.862, 0.958], [3.383, 5.484, 7.87]], "H": [[5.683, 2.612, 1.423], [5.438, 2.251, 4.478], [7.803, 6.218, 4.637], [8.078, 1.543, 3.147], [4.361, 3.613, 6.296], [7.242, 5.949, 1.216], [6.816, 0.542, 3.11], [1.525, 8.632, 5.507], [0.932, 3.896, 5.585], [7.576, 9.257, 5.421], [6.673, 0.013, 7.48], [8.206, 6.777, 2.536], [0.06, 1.323, 3.611], [8.156, 2.542, 7.636], [6.074, 7.088, 2.109], [8.934, 7.237, 5.995], [4.248, 1.418, 8.222], [6.2, 1.925, 9.553], [1.811, 1.394, 7.193], [9.68, 9.526, 7.036], [4.957, 1.572, 6.051]], "N": [[5.038, 2.58, 3.59], [2.992, 4.099, 3.748], [7.733, 5.203, 4.813], [7.26, 1.287, 2.586], [1.534, 3.745, 1.837], [9.365, 4.384, 3.091], [1.362, 5.954, 3.093], [7.059, 3.752, 2.909], [8.674, 3.228, 0.979], [2.898, 1.778, 2.615], [4.912, 0.225, 2.786], [5.3, 5.034, 4.205], [0.037, 4.368, 5.605]]}}, "run_times": ["melt and quenches on learned NEPs in LAMMPS, and an anneal on PET-MAD-S 1.6, 6 runs (114 to 116 atoms): 5,723 to 5,907 s each on 4 vCPUs (AMD EPYC).", "r²SCAN+rVV10 relaxation in VASP, 5 runs (114 to 116 atoms): 583 to 1,561 s each on 16 vCPUs (AMD EPYC, Intel Xeon).", "r²SCAN response to a field in VASP, 3 runs (114 to 116 atoms): 664 to 1,172 s each on 16 vCPUs (AMD EPYC, Intel Xeon).", "r²SCAN+rVV10 force constants in VASP, with no result: 345 s on 16 vCPUs (AMD EPYC).", "r²SCAN+rVV10 elastic constants in VASP, 5 runs (114 to 116 atoms): 851 to 1,345 s each on 16 vCPUs (AMD EPYC).", "HSE06 levels in VASP, 3 runs (114 to 116 atoms): 69 to 75 s each on 16 vCPUs (AMD EPYC).", "r²SCAN optical spectrum in VASP, 3 runs (114 to 116 atoms): 248 to 278 s each on 16 vCPUs (AMD EPYC, Intel Xeon).", "r²SCAN+rVV10 force constants in VASP, 2 runs (114 atoms): 443 to 676 s each on 16 vCPUs (AMD EPYC, Intel Xeon)."]}